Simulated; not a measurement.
{"formula": "CaGe", "space_group": "Cmcm", "property": "Raman spectrum", "method": {"name": "harmonic modes at Γ, from force constants by perturbation theory in r²SCAN", "program": "The DFT code, with our own scripts for the modes and their symmetries", "known_error": "In our tests on 8 metals, half of 23 measured Raman lines were met within 2.1%, but three were 13 to 15% off."}, "notes": ["Only a few kinds of bond are examined in naming a mode's motion, so it may also stretch others.", "The lines' areas aren't calculated.", "The k-points can move a metal's low modes far: in our tests a denser mesh raised one by half in one metal, and made a large imaginary one real in another."], "caution": "Some of these results are doubtful; see the notes after them.", "structure": {"cell": {"a": 4.559, "b": 10.782, "c": 4.006}, "sites": [["Ca", "4c", 0, 0.1362, 0.25], ["Ge", "4c", 0, 0.4243, 0.25]], "relaxed_in": "r²SCAN", "starting_structure": "a calculated one from the Materials Project"}, "values": {"lines_allowed_by_symmetry": 6, "strongest_line_cm-1": null, "strongest_line_percent_of_area": null, "strongest_line_efficiency_1e-9_per_cm_per_sr": null, "total_efficiency_1e-9_per_cm_per_sr": null, "lines": [{"frequency_cm-1": 89, "symmetry": "B1g", "kinetic_energy_and_motion": "Ge 83%, Ca 17%"}, {"frequency_cm-1": 156, "symmetry": "B3g", "kinetic_energy_and_motion": "Ca 74%, Ge 26%"}, {"frequency_cm-1": 183, "symmetry": "Ag", "kinetic_energy_and_motion": "Ca 72%, Ge 28%"}, {"frequency_cm-1": 197, "symmetry": "B1g", "kinetic_energy_and_motion": "Ca 83%, Ge 17%"}, {"frequency_cm-1": 218, "symmetry": "B3g", "kinetic_energy_and_motion": "Ge 74%, Ca 26%; stretches Ge–Ge"}, {"frequency_cm-1": 221, "symmetry": "Ag", "kinetic_energy_and_motion": "Ge 72%, Ca 28%; stretches Ge–Ge"}], "optical_modes_by_where_symmetry_allows_them": {"Raman": "2Ag + 2B1g + 2B3g", "infrared": "B1u + B2u + B3u"}}, "ground_state": {"method": "r²SCAN", "program": "dft", "energy_above_hull_meV_per_atom": 0, "magnetic_order": "none"}, "notes_on_the_results": {"notes": ["In r²SCAN the crystal has no gap, so any laser would be in resonance.", "A separate calculation of its harmonic spectrum, by frozen waves, found no imaginary mode at its own wavevectors."]}, "run_times": {"this_property": ["r²SCAN DFPT Γ-point phonons with their ground state (4 atoms, 2,048 k-points): 4.3 min on 16 vCPUs (AMD EPYC)."]}}